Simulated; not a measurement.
{"formula": "TaVSb4", "space_group": "Cm", "property": "orbital make-up of the electronic states", "method": {"name": "r²SCAN, with Löwdin's projections of the states", "program": "our DFT code", "known_error": "In our tests on 61 crystals, our DFT code and VASP agreed within 0.05 eV on a centre and 1 point on a share nine times in ten, but another choice of orbitals often changes a share by 10 to 60% of itself, and typically moves a centre by 0.1 eV, or by 0.3 for an early metal's d and 0.7 for a metal's p."}, "notes": ["Our DFT code projects the states on free atoms' orbitals, made orthogonal by Löwdin's method, and our own script averages over energy, so counts and shares are approximate.", "A shell's centre is the mean energy of the middle 80% of its filled states, over all its element's atoms, and its marks are the means around their 10% and 90% points. Its count includes its share of the bonds, so a formally empty shell has one too.", "Energies are from the Fermi level, and states are counted down to −17 eV. A shell may have gaps between its marks, so its centre is a mean and needn't be a level. Weight in a distant band can pull a mark far out, and the centre too.", "Densities of states are of both spins, and are converged to about 5%, except beside narrow peaks and in dips. Those at the Fermi level are averaged over about 0.1 eV, so beside a steep edge they take in its tail.", "The rest of the states lies in shells that aren't named, such as most elements' outer s, or in no orbital, as between the atoms. Most metals' empty p shells aren't projected on, so their neighbours' counts and shares take in part of that weight.", "These states are calculated without spin–orbit coupling, which would split Sb 5p and Ta 5d."], "caution": "The crystal's structure or ground state is in some doubt; see the notes after the results.", "values": {"filled_shells": {"Ta 5d": {"electrons_per_atom": 4.3, "centre_eV": -2.44, "lower_mark_eV": -7.0, "upper_mark_eV": -0.7}, "V 3d": {"electrons_per_atom": 4.1, "centre_eV": -1.61, "lower_mark_eV": -4.4, "upper_mark_eV": -0.5}, "Sb 5s": {"electrons_per_atom": 1.6, "centre_eV": -9.59, "lower_mark_eV": -12.0, "upper_mark_eV": -4.7}, "Sb 5p": {"electrons_per_atom": 3.4, "centre_eV": -3.41, "lower_mark_eV": -7.6, "upper_mark_eV": -1.1}}, "states_at_the_fermi_level_per_eV_per_atom": 0.15, "mean_states_per_eV_per_atom_in_ranges_from_the_fermi_level": {"−1.5 to 0 eV": 0.65, "−0.3 to 0 eV": 0.16, "0 to 0.3 eV": 0.29, "0 to 1.5 eV": 0.65}, "shares_at_the_fermi_level_percent": {"V 3d": 44, "Ta 5d": 28, "Sb 5p": 22, "Sb 5s": 3, "the rest": 2}, "states_at_the_fermi_level_per_eV_per_atom_of_its_element": {"Ta 5d": 0.26, "V 3d": 0.41, "Sb 5s": 0.007, "Sb 5p": 0.051}}, "structure": {"cell": {"a": 10.162, "b": 3.648, "c": 8.219, "beta": 120.67}, "sites": [["Ta", "2a", 0, 0, 0], ["V", "2a", 0.3004, 0, 0.3782], ["Sb", "2a", 0.2957, 0, 0.7192], ["Sb", "2a", 0.5585, 0, 0.3037], ["Sb", "2a", 0.7487, 0, 0.0854], ["Sb", "2a", 0.993, 0, 0.6416]], "relaxed_in": "r²SCAN", "starting_structure": "a calculated one from the Open Quantum Materials Database"}, "ground_state": {"method": "r²SCAN", "program": "our DFT code", "energy_above_hull_meV_per_atom": 52, "magnetic_order": "antiferromagnetic", "kind_of_order_is_decided_in_this_method": false}, "notes_on_the_results": {"notes": ["Within 1.5 eV of the Fermi level the density of states, per eV and atom and averaged over about 0.1 eV, is highest (1.06) at the lower end of that range. Within 1.5 eV of the Fermi level it is lowest (0.13) at −0.05 eV.", "The remaining notes are on the crystal's structure and ground state.", "The magnetic order is undecided, since the lowest states are too close to rank with confidence. Only some starts reach its moments, and DFT often gives such a metal moments that the real one lacks, so this one's may not be real."]}, "run_times": {"this_property": ["Our DFT code, r²SCAN single point with density of states (12 atoms, 210 k-points, 1,300-point k-mesh for the density of states, spin-polarised): 11 min on 16 vCPUs (AMD EPYC)."]}}